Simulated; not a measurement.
{"formula": "Na3Rh3SnO8", "space_group": "R-3m", "property": "spin–orbit splittings at the band edges", "method": {"name": "r²SCAN with spin–orbit coupling", "program": "dft", "known_error": "In our tests on 11 semiconductors with no atom heavier than tellurium, r²SCAN's split-off energies were typically 5% under the measured ones (in Carrier and Wei, arXiv:cond-mat/0403409), while its gaps are usually too narrow, and its spin splittings have had only one test against measurement (Sakano et al., arXiv:1205.3005)."}, "notes": ["The bands, and so the gap, were made self-consistent with spin–orbit coupling, with no atom moved.", "The crystal has an inversion, which with time reversal keeps every level twofold, so no band's spins are split.", "Coordinates of k are in the reciprocal axes of the conventional cell.", "The remaining notes are on the crystal's structure and ground state.", "In our tests on compounds of Rh, Ir, Pd, Pt or Au with oxygen or a halogen, the gap in r²SCAN was typically 30 to 50% narrower than HSE06's, which may itself be too wide."], "structure": {"cell": {"a": 6.184, "c": 16.062}, "sites": [["Na", "9d", 0.5, 0, 0.5], ["Rh", "9e", 0.5, 0, 0], ["Sn", "3a", 0, 0, 0], ["O", "6c", 0, 0, 0.2683], ["O", "18h", 0.1669, 0.8331, 0.6004]], "relaxed_in": "r²SCAN", "starting_structure": "a calculated one from the Alexandria database"}, "values": {"r²SCAN_gap_without_the_coupling_eV": 1.64, "r²SCAN_gap_with_the_coupling_eV": 1.65, "valence_top_at": "zone-boundary point k = (0, 0.5, 1)", "conduction_bottom_at": "zone-boundary point k = (0, 0.5, 1)", "valence_spin_splitting_meV": 0, "valence_spin_splitting_coefficient_α_eV_Å": 0, "conduction_spin_splitting_meV": 0, "conduction_spin_splitting_coefficient_α_eV_Å": 0}, "ground_state": {"method": "r²SCAN", "program": "dft", "energy_above_hull_meV_per_atom": 41, "magnetic_order": "none"}, "notes_on_the_results": {"notes": ["Without the coupling, neither edge is a threefold level that lies clear of the other bands, so no split-off energy is given."]}, "run_times": {"this_property": ["r²SCAN+SOC single point with band energies (15 atoms, 4×4×4 k-mesh, with a search for the band edges over many further k-points): 10 s on 16 vCPUs (Intel Xeon)."]}}